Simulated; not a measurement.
{"formula": "La4GaNTe", "space_group": "Cmcm", "property": "magnetic ground state among collinear orders", "method": {"name": "r²SCAN+rVV10", "program": "dft", "known_error": "On metals with no moment on V to Ni or in an f shell in our tests, it told rightly whether a magnet has a net moment or is an antiferromagnet in 4 of 7, gave moments to 7 of 18 that have no magnetic order, and made weak magnets' moments several times too large. Its competing phases and elements may have used any of our builds. Put on one zero, their energies agreed within 0.13 meV per atom in nine of ten, but about one magnetic run in fifty ended in another state."}, "notes": ["The moments are spins alone, and a site's is that within a sphere whose radius is about 0.4 of its atom's shortest bond.", "A label such as La2 counts that element's sites, in the structure's order.", "The values with spin–orbit coupling rest on a further run, with no atom moved and the spins started along c. All the others leave it out.", "The polarisation is averaged over about 0.1 eV."], "caution": "Some of these results are doubtful; see the notes after them.", "values": {"magnetic_order": "ferromagnetic", "kind_of_order_is_decided_in_this_method": false, "net_moment_μB_per_formula_unit": 0.58, "magnetisation_T": 0.034, "site_moments_μB": {"La2": 0.12}, "spin_polarisation_at_fermi_level_percent": 1, "with_spin_orbit": {"net_spin_moment_μB_per_formula_unit": 0.21}, "without_it_on_the_same_k_points": {"net_spin_moment_μB_per_formula_unit": 0.2}, "list_of_orders": [{"order": "parallel spins", "energy_meV_per_magnetic_atom": 0}, {"order": "no moments", "energy_meV_per_magnetic_atom": 6.2}]}, "structure": {"cell": {"a": 6.899, "b": 16.372, "c": 7.012}, "sites": [["La", "4c", 0, 0.0769, 0.25], ["La", "4c", 0, 0.4102, 0.25], ["La", "8d", 0.25, 0.25, 0], ["Ga", "4c", 0, 0.8837, 0.25], ["N", "4c", 0, 0.2286, 0.25], ["Te", "4c", 0, 0.6081, 0.25]], "relaxed_in": "r²SCAN+rVV10", "starting_structure": "a calculated one from the Alexandria database"}, "ground_state": {"method": "r²SCAN+rVV10", "program": "dft", "energy_above_hull_meV_per_atom": 105}, "notes_on_the_results": {"notes": ["By their coarse meshes of k-points, the list's energies can be several meV off.", "The magnetic order is undecided, since the lowest states are too close to rank with confidence. One of them has no moments, and the values are for another. The pairs that Te bridges at over 140° are La–Te–La at 7.01 Å (170°). DFT often gives a metal weak moments that the real one lacks, so this one's may not be real.", "No state is clearly lower than this one, of those found from seven collinear starts. The list's distances and energies, per magnetic atom, are from rougher runs with fewer k-points, on the structure relaxed from parallel spins. With the full k-points, and relaxed only where that promised a gain, the best other state lies 3.0 meV per magnetic atom higher. Most of the moment lies outside the spheres of the atoms that count as magnetic, so these energies aren't couplings between those atoms' spins. One rougher run, whose opposed spins are slight within the atomic spheres, ended 2.3 meV per magnetic atom above parallel spins, and isn't counted among the other states. The atoms that count as magnetic here are 1/4 of the La.", "Its states at the Fermi level have no value with spin–orbit coupling, since the ground state and the further runs with it and without it don't all have the same net moment, which may or may not be the coupling's doing."]}}